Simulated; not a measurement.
{"property": "core-level binding energies and their shifts (XPS)", "surface": "hydroxylated wurtzite ZnO(0001), with 5.6 bridging OH per nm²", "species": "What this step leaves on the surface.", "step": "First ligand exchange, on hydroxylated wurtzite ZnO(0001), with 5.6 bridging OH per nm²: AlCl₃ monomer binds at O–H and loses Cl as HCl", "equation": "O–H* + AlCl₃ → O–AlCl₂* + HCl", "notation": "A star marks what is bound to the surface. AlCl₃ arrives as a monomer. Such compounds can form dimers or chains, and the energies leave out what it takes to part those.", "molecules": ["AlCl₃, aluminium trichloride", "HCl, hydrogen chloride"], "structure_from": "r²SCAN+rVV10 in our DFT code relaxed it, after a search with a learned potential. In that functional the step's energy is -2.29 eV, where a negative one is downhill. That doesn't show that the step occurs, and the product may have lower forms.", "series": ["Core levels after a step on several surfaces: AlCl₃ monomer binds at X–H and loses Cl as HCl, changing the surface", "Core levels after a step on hydroxylated wurtzite ZnO(0001), with 5.6 bridging OH per nm²: MCl₃ binds at O–H and loses Cl as HCl, changing the central atom M", "Core levels after a step on hydroxylated wurtzite ZnO(0001), with 5.6 bridging OH per nm²: AlL₃ binds at O–H and loses L as HL, changing the ligand L"], "slab": "The slab was cut from the bulk crystal, with 4 bilayers, of which the lowest 2 are held. It has one OH for every two top Zn, at places that were sought with the learned potential PET-MAD and ranked in r²SCAN+rVV10. Its back has H on half of the O, which fills its bands. Here its cell has 54 O, 48 Zn, 11 H, Al and 2 Cl in all, on 1.08 nm², which makes 0.92 of the added species per nm². The slab is undoped, so the field of the crystal's spontaneous polarisation isn't screened by carriers.", "definition": "A binding energy is the energy that takes one electron out of that atom's core shell, with the other electrons relaxed and the nuclei held, as in the main line of an X-ray photoelectron spectrum (XPS). It counts from the clean face's vacuum level, with the substrate's own lines held where they are on the clean face, as spectra are aligned in practice. A measured spectrum counts from the sample's Fermi level, and so lies several eV lower, so it's the distances between the lines here, the substrate's included, that compare with one. A shift is this line less the other, so that a positive one is a higher binding energy. Its initial-state part is the change in the depth of the shell's Kohn–Sham level without a hole, and its final-state part is the rest, which is negative where the hole is better screened. Satellites, multiplets and vibrations are left out.", "method": "Plane-wave PAW DFT in VASP 6.6.1, in r²SCAN, HSE06 and PBEsol, all on that one structure, with a cutoff of 450 eV, real-space projectors, Gaussian smearing of 0.05 eV, the Γ point, and the Coulomb kernel cut off across the vacuum. The PAW files are O, Zn, H, Al_GW and Cl_GW. Each energy is the difference of two self-consistent total energies, with and without the hole (ΔSCF). The hole is spherical and has no spin, and the rest of the core is frozen. The runs have no spin. The electron leaves the slab. Our own classical correction turns the thin slab, with a hole in every cell, into a thick solid with one hole. It treats the hole as a charge in a layered dielectric (after Komsa and Pasquarello, Phys. Rev. Lett. 110, 095505, 2013), whose permittivity is the slab's own answer to a field in r²SCAN. With a hole the bands' fillings are held, with few or no empty bands, so VASP's warnings of too few bands and of their order are expected. The energy is minimised until a step gains under 3 meV, or for at most 16 steps (twice, if those still gain over 30), in PBEsol from the ground state's orbitals, and then in each other functional from the last one's. That aims at the state which grows out of the ground state, though where the hole pulls an empty level down, electrons can drift into it. Charges are Bader's, from critic2, and count the hole's own. They're only a rough guide to a shift, since a hole makes its atom's basin swell, and the border between two atoms of one element moves easily. So a species' gain of Bader electrons overstates what the hole draws from the slab, most of all where its atom is bonded to the surface. A bond here is a distance within about 0.4 Å of the sum of two covalent radii. For H that is 0.3 Å, so a line's fragment may be named without an H that bridges to the surface.", "scale": "The calculation gives only differences, so each functional is made to match one measured line of each element, which no shift depends on: Al 2p3/2 at 72.7 eV from the Fermi level in aluminium (as given by Preobrajenski et al., 2021), with HSE06 made to match r²SCAN on AlCl3 gas instead; Cl 2p3/2 at 207.39 eV in HCl gas (as given by Beach, 1985); O 1s at 539.9 eV in H2O gas (as given by Ozaki et al., 2016); Zn 2p3/2 at 1021.8 eV from the Fermi level in zinc (as given by the X-Ray Data Booklet), with HSE06 made to match r²SCAN on ZnMe2 gas instead. ", "known_errors": "Our lab check was on OH, water and small molecules on oxides, half of them on TiO₂. r²SCAN missed 14 measured shifts between two lines of one element in one sample by 0.30 eV on average, or 11% of their mean size (HSE06 by 0.31 eV and PBEsol by 0.29 eV), and by 1.1 at most, and had the right sign in 14 of the 14 of 0.2 eV or more. It missed 4 distances between lines of unlike elements by 0.34 eV on average, or 0.16% (HSE06 by 0.26 eV and PBEsol by 0.53 eV), and by 0.5 at most. That met our own marks. It had no case like this one, with such a species on this sort of substrate, so these values' errors may be larger. The scale of Al and Zn is set in a metallic crystal, and carries over to other materials less well. On such scales r²SCAN's binding energies of gases were off from measurements by -0.1 to +0.1 eV for Sn, -1.2 to -0.3 eV for Ti, -1.1 to -0.3 eV for Cr, +0.3 to +0.4 eV for Fe and +0.2 to +0.9 eV for Co (at most 0.3%), and no other element was tested. A distance between such a line and another element's has that error too, and shifts between like compounds should be surer. On the molecules by which we chose the PAW files, r²SCAN's shifts differed on average from those of all-electron PySCF, whose whole core relaxes, by 0.15 eV for Al (6%; 6 molecules; 0.09 eV in the final-state part alone), 0.09 eV for Cl (3%; 7 molecules; 0.03 eV in the final-state part alone), 0.03 eV for O (2%; 8 molecules; 0.05 eV in the final-state part alone) and 0.14 eV for Zn (6%; 3 molecules; 0.29 eV in the final-state part alone). In tests on a few insulators and semiconductors, a line moved by 0.03 eV on average and 0.16 at most with the holes twice as far apart, at the same coverage (21 holes, in PBEsol); by 0.03 eV on average and 0.10 at most with a thicker slab (9 holes, in PBEsol); by 0.01 eV on average and 0.08 at most with a finer k-mesh (15 holes, in PBEsol); by 0.03 eV on average and 0.13 at most with a cutoff of 600 eV and exact projectors (9 holes, in r²SCAN). Between our thin slabs of one compound, the distance of the substrate's own lines from each other varies by up to about 0.4 eV (0.7 in SrTiO₃). No shift of a surface species from a free molecule was checked against measurements, and such a one also has the error of the face's vacuum level. The lines are for this coverage, and include the field of the species in the other cells. In three PBEsol tests outside metals, a quarter of the coverage moved a line by 0.14 to 0.37 eV, or 14 to 27% of the species' change to the vacuum level. A line also depends on its structure: bonds 0.02 Å shorter moved one molecule's Hf 4f by 0.22 eV.", "substrate": {"about": "Its own lines are of a hole on one atom near the clean slab's middle, which is only 5 Å under its outermost atoms, moved by their initial-state shifts to the mean of that element's atoms there.", "doubt": "This polar slab has a field of its own, which tilted the inner levels by about 0.14 eV a bilayer in a PBEsol test of one ending. That lowers the top's lines against the substrate's own by roughly 0.2 eV, which isn't taken out, and can be most of a shift.", "binding_energy_eV": {"Zn 2p3/2": {"r²SCAN": 1024.07, "HSE06": 1024.06, "PBEsol": 1024.09}, "O 1s": {"r²SCAN": 533.28, "HSE06": 533.11, "PBEsol": 533.52}}, "standard_deviation_of_those_atoms'_levels_in_r²SCAN_eV": {"Zn": 0.13, "O": 0.07}, "electronic_permittivity_in_the_slab's_middle_in_r²SCAN": 4.6, "change_of_the_vacuum_level_from_the_clean_face's_in_r²SCAN_eV": 1.74}, "lines": [{"line": "Al 2p3/2", "atom": "Al1", "which_is": "Al in AlCl2, bonded to 2 Cl, and to 2 O of the surface", "atoms_like_it_with_itself": 1, "bond_lengths_ang": {"Cl": [2.12, 2.28], "surface O": [1.7, 1.78]}, "height_over_the_clean_face's_outermost_heavy_atom_ang": 1.3, "binding_energy_eV": {"r²SCAN": 77.48, "HSE06": 77.43, "PBEsol": 77.27}, "shifts": [{"from": "free AlCl3's Al bonded to 3 Cl", "eV": {"r²SCAN": -5.16, "HSE06": -5.21, "PBEsol": -5.14}, "initial-state_part_in_r²SCAN_eV": -3.95, "final-state_part_in_r²SCAN_eV": -1.21}], "in_r²SCAN": {"bader_charge_without_and_with_the_hole_e": [2.43, 2.73], "species'_gain_of_bader_electrons_with_the_hole": 0.35, "correction_for_the_hole's_images_already_included_eV": 3.28}}, {"line": "Cl 2p3/2", "atom": "Cl2", "which_is": "Cl in AlCl2, bonded to Al, and to Zn of the surface", "atoms_like_it_with_itself": 1, "bond_lengths_ang": {"Al": [2.28], "surface Zn": [2.47]}, "height_over_the_clean_face's_outermost_heavy_atom_ang": 1.0, "binding_energy_eV": {"r²SCAN": 202.69, "HSE06": 202.68, "PBEsol": 202.64}, "shifts": [{"from": "free AlCl3's Cl bonded to Al", "eV": {"r²SCAN": -3.74, "HSE06": -3.75, "PBEsol": -3.8}, "initial-state_part_in_r²SCAN_eV": -2.05, "final-state_part_in_r²SCAN_eV": -1.69}], "in_r²SCAN": {"bader_charge_without_and_with_the_hole_e": [-0.78, -0.03], "species'_gain_of_bader_electrons_with_the_hole": 0.2, "correction_for_the_hole's_images_already_included_eV": 3.17}}, {"line": "Cl 2p3/2", "atom": "Cl3", "which_is": "Cl in AlCl2, bonded to Al", "atoms_like_it_with_itself": 1, "bond_lengths_ang": {"Al": [2.12]}, "height_over_the_clean_face's_outermost_heavy_atom_ang": 3.4, "binding_energy_eV": {"r²SCAN": 202.45, "HSE06": 202.45, "PBEsol": 202.45}, "shifts": [{"from": "free AlCl3's Cl bonded to Al", "eV": {"r²SCAN": -3.98, "HSE06": -3.97, "PBEsol": -3.99}, "initial-state_part_in_r²SCAN_eV": -2.96, "final-state_part_in_r²SCAN_eV": -1.02}], "in_r²SCAN": {"bader_charge_without_and_with_the_hole_e": [-0.83, 0.02], "species'_gain_of_bader_electrons_with_the_hole": 0.16, "correction_for_the_hole's_images_already_included_eV": 3.61}}, {"line": "O 1s", "atom": "O4", "which_is": "surface O bonded to H and Zn, and to Al of the species", "atoms_like_it_with_itself": 1, "bond_lengths_ang": {"H": [0.96], "Zn": [2.04], "species Al": [1.78]}, "height_over_the_clean_face's_outermost_heavy_atom_ang": 0.7, "binding_energy_eV": {"r²SCAN": 535.76, "HSE06": 535.73, "PBEsol": 535.71}, "shifts": [{"from": "the substrate's own line", "eV": {"r²SCAN": 2.48, "HSE06": 2.62, "PBEsol": 2.18}, "initial-state_part_in_r²SCAN_eV": 0.84, "final-state_part_in_r²SCAN_eV": 1.64}], "in_r²SCAN": {"bader_charge_without_and_with_the_hole_e": [-1.43, -0.86], "correction_for_the_hole's_images_already_included_eV": 3.16}}, {"line": "Zn 2p3/2", "atom": "Zn5", "which_is": "surface Zn bonded to 3 O, and to Cl of the species", "atoms_like_it_with_itself": 1, "bond_lengths_ang": {"O": [1.92, 1.93, 1.94], "species Cl": [2.47]}, "height_over_the_clean_face's_outermost_heavy_atom_ang": -1.4, "binding_energy_eV": {"r²SCAN": 1024.51, "HSE06": 1024.55, "PBEsol": 1024.45}, "shifts": [{"from": "the substrate's own line", "eV": {"r²SCAN": 0.44, "HSE06": 0.49, "PBEsol": 0.36}, "initial-state_part_in_r²SCAN_eV": 0.4, "final-state_part_in_r²SCAN_eV": 0.04}], "in_r²SCAN": {"bader_charge_without_and_with_the_hole_e": [1.25, 1.82], "correction_for_the_hole's_images_already_included_eV": 2.89}}, {"line": "O 1s", "atom": "O6", "which_is": "surface O bonded to 2 Zn, and to Al of the species", "atoms_like_it_with_itself": 1, "bond_lengths_ang": {"Zn": [1.97, 2.14], "species Al": [1.7]}, "height_over_the_clean_face's_outermost_heavy_atom_ang": 0.2, "binding_energy_eV": {"r²SCAN": 532.75, "HSE06": 532.64, "PBEsol": 532.92}, "shifts": [{"from": "the substrate's own line", "eV": {"r²SCAN": -0.53, "HSE06": -0.48, "PBEsol": -0.61}, "initial-state_part_in_r²SCAN_eV": -1.05, "final-state_part_in_r²SCAN_eV": 0.52}], "in_r²SCAN": {"bader_charge_without_and_with_the_hole_e": [-1.46, -0.86], "correction_for_the_hole's_images_already_included_eV": 3.06}}, {"line": "Zn 2p3/2", "atom": "Zn7", "which_is": "surface Zn bonded to 4 O", "atoms_like_it_with_itself": 2, "bond_lengths_ang": {"O": [1.96, 1.97, 2.0, 2.04]}, "height_over_the_clean_face's_outermost_heavy_atom_ang": -1.3, "binding_energy_eV": {"r²SCAN": 1024.5, "HSE06": 1024.55, "PBEsol": 1024.43}, "shifts": [{"from": "the substrate's own line", "eV": {"r²SCAN": 0.43, "HSE06": 0.49, "PBEsol": 0.34}, "initial-state_part_in_r²SCAN_eV": 0.21, "final-state_part_in_r²SCAN_eV": 0.22}], "in_r²SCAN": {"bader_charge_without_and_with_the_hole_e": [1.3, 1.88], "range_of_the_like_atoms'_initial-state_shifts_from_this_one_eV": [0.0, 0.32], "correction_for_the_hole's_images_already_included_eV": 2.89}}], "agreement_of_the_functionals": {"shifts_whose_sign_they_agree_on": 7, "shifts_whose_sign_they_disagree_on": 0, "their_mean_span": "0.14 eV, or 6% of the shifts' mean size"}, "clean_face's_top_atoms'_binding_energies_in_r²SCAN_eV": ["O bonded to H and 3 Zn, 0.0 Å deep: 534.63", "Zn bonded to 5 O, 1.1 Å deep: 1024.53", "Zn bonded to 4 O, 1.4 Å deep: 1024.38", "O bonded to 4 Zn, 1.7 Å deep: 533.29", "O bonded to 4 Zn, 2.1 Å deep: 533.06"], "structure": {"about": "In Å, with z along the outward normal. The atoms with lines are numbered, and the rest of the species and the slab's nearest atoms follow.", "cell_ang": [[11.174, 0.0, 0.0], [-5.587, 9.677, 0.0], [0.0, 0.0, 25.0]], "atoms": ["Al1 0.00 0.00 0.00", "Cl2 -1.64 -1.56 -0.33", "Cl3 0.04 0.37 2.08", "O4 1.44 -0.86 -0.58", "Zn5 -1.58 -2.18 -2.72", "O6 -0.18 1.27 -1.12", "Zn7 1.33 -0.68 -2.61", "H 1.71 -1.70 -0.21", "O -3.46 -2.29 -3.12", "O -0.51 -0.68 -3.28", "O -0.64 -3.77 -3.30", "O 2.23 1.02 -3.04", "Zn -1.44 0.98 -2.60", "O 2.22 -2.42 -3.03", "Zn 1.02 2.55 -2.33", "O -0.62 2.55 -3.44", "H -5.63 -5.64 -0.38", "O -5.49 -5.46 -1.31", "Zn -3.41 -2.30 -5.10", "Zn 2.22 0.97 -5.05", "Zn 2.22 -2.33 -5.08", "Zn -0.58 -0.67 -5.24", "O 1.33 -0.68 -5.74", "O -1.57 -2.26 -5.85", "Zn -0.63 -3.87 -5.27", "Zn 4.16 -2.30 -2.67", "Zn -1.44 -5.45 -2.63", "Zn 4.15 1.01 -2.66", "Zn -4.51 -0.68 -2.41", "Zn 1.18 -4.07 -2.62", "Zn -4.49 -3.90 -2.41"]}, "run_times": ["the ground state of a slab in VASP, in PBEsol and then r²SCAN and then HSE06, with its answer to a field (116 atoms): 1,667 s on 16 vCPUs (Intel Xeon).", "a core hole of a slab in VASP, in PBEsol and then r²SCAN and then HSE06, 7 runs (116 atoms): 1,115 to 2,037 s each on 16 vCPUs (AMD EPYC, Intel Xeon)."]}